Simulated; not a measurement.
{"formula": "YIrP", "space_group": "I4_1md", "property": "electric field gradients and quadrupole couplings", "method": {"name": "r²SCAN", "program": "dft", "known_error": "These runs use's own PAW data, which differ from the ground state's."}, "notes": ["The gradients are for atoms at rest. Vzz is the tensor's principal value of largest size. A coupling is the size of eQVzz/h, for the isotope's tabulated quadrupole moment Q (Stone, IAEA, INDC(NDS)-0833, 2021).", "Spin–orbit coupling is left out, which can move the gradients at and beside Ir. In our tests it moved some heavy elements' by next to nothing, and Bi's in Bi₂Se₃ by over half."], "caution": "Some of these results are doubtful; see the notes after them.", "values": {"sites": {"Y": {"Vzz_1e21_V_per_m2": -2.52, "asymmetry": 0.26}, "Ir": {"Vzz_1e21_V_per_m2": 34.5, "asymmetry": 0.38, "Vzz_axis": "at right angles to c", "isotope": "191Ir", "quadrupole_coupling_size_MHz": 681, "highest_NQR_line_MHz": 349}, "P": {"Vzz_1e21_V_per_m2": 0.57, "asymmetry": 0.88}}}, "structure": {"cell": {"a": 3.975, "c": 14.17}, "sites": [["Y", "4a", 0, 0, 0], ["Ir", "4a", 0, 0, 0.4121], ["P", "4a", 0, 0, 0.5769]], "relaxed_in": "r²SCAN", "starting_structure": "a calculated one from the Open Quantum Materials Database"}, "ground_state": {"method": "r²SCAN", "program": "dft", "energy_above_hull_meV_per_atom": 15, "magnetic_order": "none"}, "notes_on_the_results": {"notes": ["By Löwdin's projections in the DFT code, Ir's d orbitals hold 8.17 electrons, and dxy + dx²−y² − (dxz + dyz)/2 − dz² is −0.24, with z along the axis of Vzz. These counts move charge from anions to cations, so they compare only between sites with like neighbours, and to about 0.03 electron. A positive imbalance makes Vzz more positive, but uneven p orbitals, which aren't counted, often outweigh it.", "The gradient at Ir is less sure than the known error says.", "At Y and P, a coarser mesh of k-points may change the gradient by up to a quarter, or by 0.04 × 10²¹ V/m² where it is small.", "Where the asymmetry is near 1, Vzz's sign and axis say little.", "The remaining notes are on the crystal's structure and ground state.", "The crystal lies 15 meV per atom above another structure of this formula, one from Alexandria in space group P2_13."]}, "run_times": {"this_property": ["r²SCAN single point with electric field gradients (6 atoms, 3,888 k-points): 73 s on 4 vCPUs (Intel Xeon).", "r²SCAN single point with electric field gradients on a coarser k-mesh as a check (6 atoms, 1,728 k-points): 48 s on 4 vCPUs (Intel Xeon).", "r²SCAN single point (6 atoms, 800 k-points): 18 s on 4 vCPUs (AMD EPYC).", "Together these used 9.3 vCPU-minutes."]}}